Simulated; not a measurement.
{"formula": "BaSn4Te5", "space_group": "Immm", "property": "spin–orbit splittings at the band edges", "method": {"name": "r²SCAN with spin–orbit coupling", "program": "dft", "known_error": "In our tests on 11 semiconductors with no atom heavier than tellurium, r²SCAN's split-off energies were typically 5% under the measured ones (in Carrier and Wei, arXiv:cond-mat/0403409), while its gaps are usually too narrow, and its spin splittings have had only one test against measurement (Sakano et al., arXiv:1205.3005)."}, "notes": ["The bands, and so the gap, were made self-consistent with spin–orbit coupling, with no atom moved.", "The crystal has an inversion, which with time reversal keeps every level twofold, so no band's spins are split.", "Coordinates of k are in the reciprocal axes of the conventional cell.", "The remaining notes are on the crystal's structure and ground state.", "Without spin–orbit coupling, a narrow gap in r²SCAN+rVV10 of a compound of Sb, Te, Hg or Tl can be too wide as well as too narrow.", "With spin–orbit coupling a gap in r²SCAN+rVV10 is usually too narrow, so it needn't be nearer the real one than the gap without."], "values": {"r²SCAN_gap_without_the_coupling_eV": 0.57, "r²SCAN_gap_with_the_coupling_eV": 0.42, "valence_top_at": "near k = (0, 0.44, 0.01)", "conduction_bottom_at": "near k = (0, 0.44, 0)", "valence_spin_splitting_meV": 0, "valence_spin_splitting_coefficient_α_eV_Å": 0, "conduction_spin_splitting_meV": 0, "conduction_spin_splitting_coefficient_α_eV_Å": 0}, "structure": {"cell": {"a": 4.562, "b": 6.501, "c": 23.077}, "sites": [["Ba", "2a", 0, 0, 0], ["Sn", "4i", 0, 0, 0.2038], ["Sn", "4i", 0, 0, 0.3976], ["Te", "2d", 0.5, 0, 0.5], ["Te", "4j", 0.5, 0, 0.1108], ["Te", "4j", 0.5, 0, 0.3025]], "relaxed_in": "r²SCAN+rVV10", "starting_structure": "a calculated one from the Alexandria database"}, "ground_state": {"method": "r²SCAN+rVV10", "program": "dft", "energy_above_hull_meV_per_atom": 51, "magnetic_order": "none"}, "notes_on_the_results": {"notes": ["Without the coupling, neither edge is a threefold level that lies clear of the other bands, so no split-off energy is given."]}, "run_times": {"this_property": ["r²SCAN single point, 2 runs (10 atoms): 9 s (25 k-points) and 9 s (120 k-points) on 4 vCPUs (AMD EPYC).", "r²SCAN single point with band energies, 2 runs (10 atoms, 60 k-points): 11 s (bands at 78 k-points) and 14 s (bands at 111 k-points) on 16 vCPUs (AMD EPYC).", "r²SCAN single point with band energies, 2 runs (10 atoms, 60 k-points): 15 s (bands at 17 k-points) and 28 s (bands at 51 k-points) on 4 vCPUs (AMD EPYC).", "r²SCAN+SOC single point with band energies (10 atoms, 40 k-points, with a search for the band edges over many further k-points): 21 s on 16 vCPUs (AMD EPYC).", "Together these used 16 vCPU-minutes."]}}